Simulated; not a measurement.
{"formula": "Ni9Ga2Al", "space_group": "P4/mmm", "property": "magnetic ground state among collinear orders", "method": {"name": "r²SCAN", "program": "dft", "known_error": "On metals of V to Ni other than oxides and halides in our tests, it told rightly whether a magnet has a net moment or is an antiferromagnet in 82 of 96, made strong magnets' net moments 14% too large on average, and gave moments to 13 of 22 that have no magnetic order. Its competing phases and elements may have used any of our builds. Put on one zero, their energies agreed within 0.13 meV per atom in nine of ten, but about one magnetic run in fifty ended in another state."}, "notes": ["The moments are spins alone, and a site's is that within a sphere whose radius is about 0.4 of its atom's shortest bond.", "A label such as Ni1 counts that element's sites, in the structure's order.", "Moments that are too large can reverse the polarisation's sign, as they do in iron.", "In our tests r²SCAN made most magnetic metals' net moments too large, a few by over half. A weak moment can be several times too large, and even a large one may not be real."], "caution": "Some of these results are doubtful; see the notes after them.", "structure": {"cell": {"a": 3.534, "c": 10.611}, "sites": [["Ni", "1a", 0, 0, 0], ["Ni", "2e", 0, 0.5, 0.5], ["Ni", "2g", 0, 0, 0.3332], ["Ni", "4i", 0, 0.5, 0.166], ["Ga", "2h", 0.5, 0.5, 0.3332], ["Al", "1c", 0.5, 0.5, 0]], "relaxed_in": "r²SCAN", "starting_structure": "a calculated one from the Alexandria database"}, "values": {"magnetic_order": "ferromagnetic", "kind_of_order_is_decided_in_this_method": true, "net_moment_μB_per_formula_unit": 2.81, "magnetisation_T": 0.25, "site_moments_μB": {"Ni1": 0.38, "Ni2": 0.37, "Ni3": 0.37, "Ni4": 0.37, "Al": -0.03}, "spin_polarisation_at_fermi_level_percent": -60, "list_of_orders": [{"order": "parallel spins", "energy_meV_per_magnetic_atom": 0}, {"order": "no moments", "energy_meV_per_magnetic_atom": 28}]}, "ground_state": {"method": "r²SCAN", "program": "dft", "energy_above_hull_meV_per_atom": 0}, "notes_on_the_results": {"notes": ["By their coarse meshes of k-points, the list's energies can be several meV off.", "The polarisation is averaged over about 0.1 eV, and is negative since it favours the minority spin.", "This is the lowest state found from eight collinear starts. The list's distances and energies, per Ni, are from rougher runs with fewer k-points, on the structure relaxed from parallel spins. With the full k-points, and relaxed only where that promised a gain, the best other state lies 29 meV per Ni higher."]}}